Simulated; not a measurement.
{"material": "amorphous Ge₂₁Sb₁₃Te₆₆", "nominal_atomic_percent": {"Ge": 21.0, "Sb": 13.0, "Te": 66.0}, "how_its_cells_were_made": "A learned potential (a NEP) cooled 6 melts of about 100 atoms (starting temperature 1200 K) at 0.7 to 2.1 K/ps, under 0.3 GPa, and another, PET-MAD, annealed them. VASP, in r²SCAN+rVV10 without spin, then relaxed each glass's atoms and volume at 0 K. The melts were cooled under a load, which was chosen to bring six trial glasses near their measured densities. So fast a quench leaves more disorder than a real glass has, and the composition may really crystallise or unmix.", "cell": "Number 6 of 6. One cell's values scatter about the glass's.", "atoms_in_the_cell": {"Ge": 21, "Sb": 14, "Te": 67}, "structure": {"method": "A learned potential's quench, last relaxed in r²SCAN+rVV10 by our DFT code.", "cubic_cell_side_angstrom": 15.151, "positions_angstrom": {"Ge": [[9.67, 10.33, 11.12], [6.17, 11.91, 11.45], [14.52, 15.08, 13.42], [10.24, 13.8, 10.49], [4.34, 0.28, 12.7], [14.48, 5.21, 4.38], [1.89, 2.33, 0.13], [4.94, 4.85, 14.01], [15.0, 10.16, 7.26], [4.63, 4.06, 10.74], [11.65, 2.71, 7.23], [7.54, 12.62, 3.41], [5.99, 1.05, 1.61], [10.85, 11.54, 2.77], [10.54, 0.51, 7.01], [7.43, 15.11, 9.48], [3.75, 4.02, 2.84], [0.43, 7.77, 6.69], [2.26, 12.07, 10.41], [10.55, 14.79, 4.67], [2.58, 12.28, 6.13]], "Sb": [[6.92, 7.18, 10.28], [0.15, 4.66, 8.82], [11.66, 7.35, 9.62], [3.74, 4.35, 7.09], [12.65, 4.09, 12.0], [13.51, 10.96, 11.36], [2.82, 1.77, 4.07], [7.06, 10.01, 0.71], [13.78, 9.06, 1.42], [1.85, 9.88, 13.88], [11.82, 2.11, 0.98], [7.86, 8.71, 5.23], [5.67, 10.84, 7.3], [10.33, 3.98, 4.06]], "Te": [[11.88, 5.84, 14.35], [9.87, 3.87, 14.98], [6.49, 4.55, 8.98], [2.8, 10.45, 1.57], [13.74, 4.17, 0.76], [6.23, 3.59, 2.11], [2.63, 2.9, 9.5], [14.76, 7.56, 14.46], [3.36, 12.32, 13.1], [9.25, 0.99, 11.07], [0.11, 13.81, 0.45], [8.94, 1.49, 3.66], [1.32, 0.46, 7.38], [3.75, 6.22, 4.34], [0.15, 1.78, 1.96], [6.09, 10.4, 3.53], [5.84, 2.65, 12.63], [1.24, 7.54, 4.1], [2.65, 4.86, 0.48], [9.9, 4.64, 6.78], [6.62, 14.05, 13.44], [4.76, 13.55, 6.71], [11.77, 13.82, 8.36], [6.89, 6.34, 14.96], [11.75, 8.89, 4.82], [10.89, 12.39, 12.55], [12.33, 14.0, 2.93], [0.84, 12.83, 8.08], [14.77, 14.83, 5.29], [3.93, 6.23, 11.99], [1.26, 3.37, 5.82], [7.45, 9.78, 12.58], [7.87, 0.89, 14.99], [3.6, 0.41, 0.68], [10.36, 4.83, 10.43], [4.72, 12.24, 0.44], [9.3, 8.23, 1.65], [13.53, 6.1, 6.77], [13.16, 2.41, 9.32], [7.94, 0.87, 7.1], [1.0, 9.74, 10.85], [12.47, 6.87, 3.02], [14.52, 6.04, 11.16], [13.99, 10.57, 4.79], [0.95, 1.98, 12.87], [8.45, 5.93, 12.37], [12.67, 10.26, 8.61], [8.85, 12.6, 1.17], [5.91, 7.59, 6.86], [5.11, 2.24, 5.69], [8.12, 12.48, 9.45], [4.92, 0.25, 9.97], [3.37, 9.8, 6.09], [7.86, 6.51, 3.55], [1.34, 13.0, 3.97], [4.51, 10.4, 9.85], [12.83, 2.71, 4.84], [5.74, 14.49, 3.65], [14.61, 11.35, 14.45], [12.07, 0.79, 13.63], [9.23, 12.57, 5.37], [9.09, 8.15, 8.66], [4.79, 8.12, 0.57], [14.61, 13.86, 11.14], [11.55, 8.61, 12.15], [2.17, 6.81, 8.37], [11.36, 10.15, 0.33]]}}, "density": {"method": "The volume that VASP's r²SCAN+rVV10 gave after the learned potential's quench.", "known_error": "It was about 4% under the measured density in 32 chalcogenide glasses and films.", "g_per_cm3": 5.62}, "thermal_conductivity": {"method": "Calculated by the harmonic theory of Allen and Feldman, in r²SCAN+rVV10 without spin, by our plane-wave PAW DFT code. That relaxed the cell's atoms again at its volume, to 0.003 eV/Å, and found its force constants by perturbation theory, at 300 eV and Γ. They were interpolated to 4×4×4 wavevectors. The long-ranged forces of the Born charges are left out in this cell, where the filled and empty levels at that k-point, which may be a defect's, lie within 0.5 eV, and the levels there are smeared by 0.05 eV. A mode's diffusivity sums its couplings to the others by the heat flux, and we gave that sum's delta function a Gaussian's standard deviation of 0.27 meV, which is four spacings of the lower half of the modes. The modes have Bose–Einstein statistics, and the structure is frozen at every temperature. Anharmonicity, the long free paths of sound waves, any electrons' heat and a film's interfaces are left out.", "known_error": "It usually reads low, and it failed its check on changes. For about 35 chalcogenide glasses and films at room temperature, it gave a median of about 0.75 of the measured value, and 0.6 to 1.15 for eight in ten. Most bulk selenides read about 0.7, as did Ge₂Sb₂Te₅, the best-measured film, while one laboratory's films and two Te-rich glasses mostly read high. It followed the changes among bulk Ge–Ga–Se glasses, but among like tellurides it did worse than assuming none. Other temperatures are unchecked, and many such glasses soften or crystallise below 600 K.", "at_300_k_w_per_m_k": 0.143, "along_x_y_and_z_at_300_k_w_per_m_k": [0.137, 0.146, 0.148], "by_temperature_w_per_m_k": {"100 K": 0.136, "150 K": 0.14, "200 K": 0.142, "250 K": 0.143, "300 K": 0.143, "400 K": 0.144, "500 K": 0.144, "600 K": 0.144}}, "notes_on_the_results": {"remarks": ["1 of the 6 melts showed Bragg peaks at first, and ended amorphous only when cooled again, faster."]}, "run_times": ["r²SCAN+rVV10 relaxation, perturbation theory and Allen–Feldman sums in our DFT code (102 atoms): 3,193 s on 16 vCPUs (AMD EPYC)."]}